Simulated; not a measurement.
{"formula": "YMgGa", "space_group": "P6_3/mmc", "property": "Bader charges", "method": {"name": "r²SCAN, with Bader's analysis of the density", "program": "our DFT code", "known_error": "In our tests on over 100 crystals, our DFT code's and VASP's mean charges of an element differed by 0.01 e in the median, and by about 0.3 e at most, in perchlorates, where our DFT code's match a calculation with all the electrons."}, "notes": ["A Bader charge is not an oxidation state: in a salt it's usually smaller, and in an alloy it also counts how the atoms share the space.", "Our own script averages the atoms' charges, and gives any maximum of the density on a bond between two like atoms of a non-metal or metalloid to those atoms.", "Electrons between the atoms, as in an electride, count as an atom's unless the density has a maximum there."], "structure": {"cell": {"a": 4.988, "c": 6.14}, "sites": [["Y", "2c", "1/3", "2/3", 0.25], ["Mg", "2a", 0, 0, 0], ["Ga", "2d", "1/3", "2/3", 0.75]], "relaxed_in": "r²SCAN", "starting_structure": "a calculated one from the Open Quantum Materials Database"}, "values": {"mean_charges_e": {"Y": 1.39, "Mg": 1.29, "Ga": -2.67}, "mean_basin_volumes_Å3": {"Y": 17.7, "Mg": 9.0, "Ga": 39.4}}, "ground_state": {"method": "r²SCAN", "program": "our DFT code", "energy_above_hull_meV_per_atom": 61, "magnetic_order": "none"}, "notes_on_the_results": {"notes": ["The remaining notes are on the crystal's structure and ground state.", "The crystal's relaxation began in space group Pnma with 12 atoms in the primitive cell, and ended within 0.03 Å of the higher symmetry of space group P6_3/mmc.", "The crystal lies 61 meV per atom above another structure of this formula, a measured one (COD 2216819) in space group P-62m."]}, "run_times": {"this_property": ["Our DFT code, r²SCAN single point with Bader charges (6 atoms, 800 k-points): 10 s on 4 vCPUs (Intel Xeon)."]}}